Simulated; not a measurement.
{"formula": "Hg2NbCl5", "space_group": "I4mm", "property": "plasma frequency and Fermi velocity", "method": {"name": "r²SCAN+rVV10", "program": "The DFT code and BoltzTraP2 26.3.1", "known_error": "In our tests on 28 metals, its plasma frequencies missed the measured ones by 13% in the median and were mostly too high, most of all in the magnets Fe and FeSn, at 1.7 and 2.6 times the measured."}, "notes": ["BoltzTraP2 interpolated the bands from 60 irreducible k-points. The sums over the Fermi surface are at 300 K, without spin–orbit coupling. The plasma frequency is Drude's, unscreened. All electrons are taken to have one mean free path λ, which isn't calculated. Correlations that make electrons heavier are left out.", "These are the figures of the magnetic order that is given, and can change much with that order.", "The remaining notes are on the crystal's structure and ground state.", "Without a U, r²SCAN+rVV10 can turn an insulating oxide or halide with moments into a metal.", "r²SCAN+rVV10 can give a metal moments that are too large, or that the real one lacks, and can choose the wrong order."], "caution": "Some of these results are doubtful; see the notes after them.", "structure": {"cell": {"a": 8.996, "c": 5.588}, "sites": [["Hg", "4b", 0, 0.5, 0], ["Nb", "2a", 0, 0, 0.1959], ["Cl", "2a", 0, 0, 0.5983], ["Cl", "8c", 0.1781, 0.1781, 0.0923]], "relaxed_in": "r²SCAN+rVV10", "starting_structure": "a calculated one from the Alexandria database"}, "values": {"plasma_frequency_eV": 2.36, "rms_fermi_velocity_1e5_m_per_s": 4.89, "resistivity_times_mean_free_path_1e-16_ohm_m2": 64.5, "lowest_plasma_frequency_eV": 1.07, "highest_plasma_frequency_eV": 3.79, "resistivity_times_mean_free_path_along_best_axis_1e-16_ohm_m2": 39.4, "resistivity_times_mean_free_path_along_worst_axis_1e-16_ohm_m2": 94.8}, "ground_state": {"method": "r²SCAN+rVV10", "program": "dft", "energy_above_hull_meV_per_atom": 77, "magnetic_order": "antiferromagnetic"}, "notes_on_the_results": {"notes": ["The plasma frequency is 1.07 eV in the ab plane and 3.79 along c, with a root mean square of 2.36. On their own k-mesh, these sums have 0.25 states per eV and atom at the Fermi level.", "The resistivity times λ is 94.8 × 10⁻¹⁶ Ω m² in the ab plane and 39.4 along c, with a harmonic mean of 64.5.", "Its free electrons move almost only along one direction. Such a metal often opens a gap by a Peierls distortion, which needs a larger cell or less symmetry than the relaxation allows."]}, "run_times": {"this_property": ["r²SCAN+rVV10 single point with band energies, 3 runs (16 atoms, 192 k-points, spin-polarised): from 15 s (bands at 27 k-points) to 3.0 min (bands at 320 k-points) on 16 vCPUs, summing to 4.0 min.", "BoltzTraP2, band interpolation and Boltzmann transport, 2 runs (16 atoms, 10 bands): 3 s (27 irreducible k-points) and 3 s (60 irreducible k-points) on 4 vCPUs (AMD EPYC).", "Together these used 65 vCPU-minutes."]}}